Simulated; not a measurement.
{"formula": "Sr3Ag8In3", "space_group": "C2/m", "property": "electric field gradients and quadrupole couplings", "method": {"name": "r²SCAN", "program": "dft", "known_error": "In our tests on 74 crystals, 83 quadrupole couplings of various elements lay typically 10% from the measured ones, and within 25% four times in five, though small ones can be far off."}, "notes": ["The gradients are for atoms at rest. Vzz is the tensor's principal value of largest size. A coupling is the size of eQVzz/h, for the isotope's tabulated quadrupole moment Q (Stone, IAEA, INDC(NDS)-0833, 2021). A site's number counts its element's sites in the structure's order.", "Spin–orbit coupling is left out, which can move the gradients at and beside In. In our tests it moved some heavy elements' by next to nothing, and Bi's in Bi₂Se₃ by over half."], "values": {"sites": {"Sr1": {"Vzz_1e21_V_per_m2": 2.42, "asymmetry": 0.45, "isotope": "87Sr", "quadrupole_coupling_size_MHz": 17.9, "highest_NQR_line_MHz": 2.93}, "Sr2": {"Vzz_1e21_V_per_m2": -1.64, "asymmetry": 0.72, "isotope": "87Sr", "quadrupole_coupling_size_MHz": 12.1, "highest_NQR_line_MHz": 1.92}, "Ag1": {"Vzz_1e21_V_per_m2": 7.26, "asymmetry": 0.49}, "Ag2": {"Vzz_1e21_V_per_m2": 7.08, "asymmetry": 0.48}, "Ag3": {"Vzz_1e21_V_per_m2": -5.16, "asymmetry": 0.6}, "Ag4": {"Vzz_1e21_V_per_m2": 5.61, "asymmetry": 0.04}, "In1": {"Vzz_1e21_V_per_m2": -6.51, "asymmetry": 0.38, "Vzz_axis": "at 29° to its shortest bond (to Ag)", "isotope": "115In", "quadrupole_coupling_size_MHz": 121, "highest_NQR_line_MHz": 20.0}, "In2": {"Vzz_1e21_V_per_m2": 8.95, "asymmetry": 0.79, "Vzz_axis": "at 84° to its shortest bond (to Ag)", "isotope": "115In", "quadrupole_coupling_size_MHz": 167, "highest_NQR_line_MHz": 26.4}}}, "structure": {"cell": {"a": 16.923, "b": 4.766, "c": 9.899, "beta": 123.62}, "sites": [["Sr", "2a", 0, 0, 0], ["Sr", "4i", 0.306, 0, 0.3217], ["Ag", "4i", 0.125, 0, 0.8388], ["Ag", "4i", 0.1271, 0, 0.401], ["Ag", "4i", 0.3318, 0, 0.6962], ["Ag", "4i", 0.4983, 0, 0.2968], ["In", "2c", 0, 0, 0.5], ["In", "4i", 0.3252, 0, 0.9772]], "relaxed_in": "r²SCAN", "starting_structure": "a calculated one from the Alexandria database"}, "ground_state": {"method": "r²SCAN", "program": "dft", "energy_above_hull_meV_per_atom": 30, "magnetic_order": "none"}, "notes_on_the_results": {"notes": ["By Löwdin's projections, In1's p orbital along the axis of Vzz holds 0.93 electrons, and the two across it 0.86 each on average; In2's p orbital along the axis of Vzz holds 0.74 electrons, and the two across it 0.88 each on average. These counts move charge from anions to cations, so they compare only between sites with like neighbours, and to about 0.03 electron. In our tests an imbalance of under 0.2 electron followed the gradient poorly.", "At Sr1, Sr2, Ag1, Ag2, Ag3 and Ag4, a coarser mesh of k-points may change the gradient by up to a quarter, or by 0.04 × 10²¹ V/m² where it is small."]}, "run_times": {"this_property": ["r²SCAN single point with electric field gradients, 2 runs (14 atoms): 17 s (288 k-points) and 34 s (675 k-points) on 16 vCPUs (AMD EPYC).", "r²SCAN single point (14 atoms, 288 k-points): 27 s on 16 vCPUs (AMD EPYC).", "Together these used 21 vCPU-minutes."]}}